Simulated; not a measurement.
{"property": "adsorption energy", "adsorbate": "phenol", "adsorbate_name": "phenol", "adsorbate_formula": "C6H6O", "surface": "bare monoclinic ZrO₂(-111)", "series": ["Adsorption of water and the alcohols, ROH, on bare monoclinic ZrO₂(-111), changing the group R", "Adsorption of substituted benzenes on bare monoclinic ZrO₂(-111), changing the substituent", "Adsorption of phenol on bare oxides, changing the oxide"], "definition": "The energy of the slab with one adsorbate, less those of the relaxed clean slab and the free adsorbate, so that a negative one means binding. It has no zero-point, thermal or spin–orbit term.", "method": "Plane-wave PAW DFT, with a dipole correction and Gaussian smearing of 0.01 eV, extrapolated to none. r²SCAN+rVV10 relaxed the slabs at a cutoff of 570 eV with the Γ point. rev-vdW-DF2, RPBE-D3, HSE06-D3 and ωB97M-V are self-consistent single points on those structures, at 510 eV (570 for ωB97M-V). D3 is the dftd3 library's, with zero damping for RPBE and Becke–Johnson damping for HSE06. The free adsorbate is in a box, at Γ, relaxed from a conformer that the learned potential OrbMol chose. The DFT code's cutoffs are the middle of a smooth edge, and its single points have its search for lower electronic states. The slab's runs have no spin, and that with the adsorbate was tested for a magnetic state.", "slab": "The slab was cut from the bulk crystal, with 3 trilayers, of which the lowest is held. Its back is bare and relaxed. Its cell has 72 O and 36 Zr, and one adsorbate on one side, which is 0.75 per nm².", "search": "The learned potential PET-MAD with D3 and another learned potential proposed poses from 240 starts and 64 further moves. DFT took a few steps in 12 trials, and went on to relax 5. The search was for the whole molecule, and didn't look for its reactions, whose products may lie much lower. Starts were put in contact, so a barrier may lie between the gas and a structure here.", "known_errors": "Against 25 measured energies of small molecules on bare MgO, TiO₂ and ZnO, r²SCAN+rVV10 passed our check. It missed them by 0.12 eV on average (20% of their mean), always binding too strongly, and changes between like cases by 0.08 eV (23%). The other methods' errors in the energies were 9% in rev-vdW-DF2, 17% in RPBE-D3, 24% in HSE06-D3 and 19% in ωB97M-V. In 76 adsorptions of molecules on silicon and, less often, its oxide and nitride, mostly weak ones, the mean differences from our values corrected to CCSD(T) were 8% (0.05 eV) for r²SCAN+rVV10, 10% for rev-vdW-DF2, 12% for ωB97M-V, 15% for RPBE-D3 and 17% for HSE06-D3. In 70 random cases, two searches that were at least as thorough as this one differed by over 0.05 eV in five (by up to 1.2 eV, or about 50%), and in a sixth only one of them found a minimum with the molecule whole. So a lower structure is missed in a few per cent or more. In 25 cases, 1.3 to 2 times the area moved the energy by 0.02 eV on average (1%), and 0.19 at most. In 27 cases on nine crystalline faces, a slab half as thick again moved it by 0.01 eV on average (1%) and 0.08 at most, but on rutile TiO₂(110) the thickness moved it by up to 0.3 eV (12%).", "adsorption_energy_eV": {"r²SCAN+rVV10": -1.64, "rev-vdW-DF2": -1.39, "RPBE-D3": -1.33, "HSE06-D3": -1.72, "ωB97M-V": -1.73}, "agreement": "The 5 functionals agree on the sign. They span 0.40 eV, or 24% of r²SCAN+rVV10's value.", "lower_product_from_another_start": {"about": "So in r²SCAN+rVV10 the whole adsorbate is at best metastable. The barrier to this wasn't calculated and may be high, and other products may lie lower.", "binding": "It is split into C6H5O (bonded to the surface's Zr) and H (bonded to the surface's O). Within the adsorbate 1 O–H bond opened.", "energy_from_the_same_zero_eV": {"r²SCAN+rVV10": -2.22, "rev-vdW-DF2": -1.91, "RPBE-D3": -1.74, "HSE06-D3": -2.3, "ωB97M-V": -2.34}}, "log10_of_the_desorption_rate_per_s": {"about": "Only an estimate, which takes the binding energy for the barrier. Its prefactor of 1e16 per second is assumed, and could be off by two or three powers of ten. Each 0.1 eV of error in the energy is about another, and r²SCAN+rVV10 mostly binds too strongly, so the true rate is probably higher, and may lie outside the range. A reaction may come first.", "150 °C": {"r²SCAN+rVV10": -4, "range_over_the_functionals": [-5, 0]}, "300 °C": {"r²SCAN+rVV10": 2, "range_over_the_functionals": [1, 4]}}, "in_r²SCAN+rVV10": {"geometry": {"about": "A bond here is a distance within 0.4 Å of the sum of two covalent radii, or 0.3 Å with H.", "binding": "Its O is bonded to 1 Zr of the surface. It donates 1 hydrogen bond.", "bonds_to_the_surface": {"adsorbate O (which had bonds to 1 C and 1 H) to surface Zr (which had bonds to 6 O)": {"ang": [2.48], "bond_index_ICOBI": [0.23]}}, "hydrogen_bonds_ang": [{"adsorbate O–H···O": 1.66}], "height_of_its_lowest_O_over_the_outermost_O_ang": 1.02, "its_most_changed_bonds_free_and_adsorbed_ang": {"O–H": [[0.962, 1.018]]}, "angles_free_and_adsorbed_deg": {"at its bonded O": [[108.9], [107.6]]}, "largest_move_in_the_slab_but_for_H_ang": {"O": 0.35}, "shortest_distance_to_its_periodic_images_ang": 7.35}, "parts_of_the_energy_eV": {"straining_the_slab": 0.36, "straining_the_adsorbate": 0.09, "joining_the_two_in_those_shapes": -2.09}, "rVV10's_term_within_the_whole_eV": -0.53, "bader_charges_e": {"net_on_the_adsorbate's_atoms": 0.01, "at_its_closest_bonds_before_and_after": {"adsorbate O (which had bonds to 1 C and 1 H)": [-1.15, -1.23], "surface Zr (which had bonds to 6 O)": [2.65, 2.67]}}, "dipole_of_the_free_adsorbate_debye": 1.26, "shift_of_the_vacuum_level_on_adsorption_eV": -0.29, "other_relaxed_structures": [{"binding": "Its C is near enough to the surface's Zr for a long or partial bond. It donates 1 hydrogen bond.", "closest_bonds": ["adsorbate C (which had bonds to 2 C and 1 H) to surface Zr (which had bonds to 6 O), 3.01 Å"], "energy_from_the_same_zero_eV": -1.39}], "structure": {"about": "In Å, from the slab's nearest atom, with z along the outward normal.", "cell_ang": [[11.97, 0.0, 0.0], [-4.981, 11.115, 0.0], [0.0, 0.0, 30.0]], "adsorbate": ["O -0.91 -2.28 1.03", "C 0.22 -2.91 1.48", "C 1.40 -2.19 1.72", "C 2.52 -2.85 2.21", "C 2.49 -4.21 2.47", "C 1.31 -4.92 2.23", "C 0.18 -4.28 1.74", "H -0.65 -1.34 0.73", "H 1.42 -1.12 1.54", "H 3.42 -2.28 2.41", "H 3.37 -4.72 2.84", "H 1.26 -5.99 2.42", "H -0.73 -4.83 1.58"], "nearest_atoms_of_the_slab": ["O 0.00 0.00 0.00", "O -2.67 -0.77 -0.54", "Zr -2.04 -2.88 -1.11", "O -0.03 -2.30 -1.48", "O -0.81 -4.64 -0.99", "O 3.06 -0.71 -0.46", "O -0.57 -7.20 0.00", "Zr 1.22 -0.66 -1.51", "Zr -1.44 1.08 -0.94", "O 3.05 -4.56 -0.61", "Zr -2.10 -6.33 -0.92", "O -3.24 -4.46 -0.43", "Zr 1.13 -4.12 -1.44", "Zr 4.23 -2.64 -0.88", "O 5.75 -3.54 0.02", "O -0.45 0.42 -2.52", "O 2.40 -8.14 -0.45"]}}, "orbital_levels_from_the_vacuum_eV": {"about": "A thin slab's edges differ from a thick crystal's, and may be those of either face. An empty level within 1.2 eV of the vacuum is left out.", "r²SCAN+rVV10": {"clean_slab_over_the_whole_zone": {"highest_filled": -6.85, "lowest_empty": -2.74}, "free_adsorbate": {"highest_filled": -5.7}, "with_the_adsorbate_on_the_mesh": {"highest_filled": -6.37, "lowest_empty": -2.43, "shares_of_those_on_the_adsorbate": [0.9, 0.01]}}, "HSE06": {"clean_slab_over_the_whole_zone": {"highest_filled": -7.54, "lowest_empty": -2.34}, "free_adsorbate": {"highest_filled": -6.21}, "with_the_adsorbate_on_the_mesh": {"highest_filled": -6.81, "lowest_empty": -2.04, "shares_of_those_on_the_adsorbate": [0.92, 0.01]}}}, "runs_below": "They are those on the slab with its adsorbate, and any that ran out of memory. The references' had like inputs, and are left out with their warnings. The first steps were stopped after six on purpose, which the DFT code can call a failure.", "run_times": ["relaxations with a learned potential, and not DFT (121 atoms): 34 s on one shared H100.", "search for poses with the learned potential PET-MAD-S 1.6.0 and D3 (121 atoms): 1,337 s on 16 vCPUs (Intel Xeon).", "r²SCAN+rVV10 first steps from several poses in the DFT code, 4 runs (121 atoms): 276 to 545 s each on 8 vCPUs (AMD EPYC, Intel Xeon).", "r²SCAN+rVV10 relaxation, 5 runs (121 atoms): 155 to 965 s each on 8 vCPUs (AMD EPYC, Intel Xeon).", "r²SCAN+rVV10 single point, 3 runs (121 atoms): 489 to 1,104 s each on 8 vCPUs (AMD EPYC, Intel Xeon).", "rev-vdW-DF2 and RPBE single points, 2 runs (121 atoms): 67 to 89 s each on 8 vCPUs (Intel Xeon).", "HSE06 single point, 2 runs (121 atoms): 675 to 737 s each on 8 vCPUs (Intel Xeon).", "run in the DFT code that needed more memory, 2 runs: 602 to 1,341 s each on 8 vCPUs (AMD EPYC, Intel Xeon).", "ωB97M-V single point, 2 runs (121 atoms): 944 to 1,087 s each on 16 vCPUs (AMD EPYC)."]}